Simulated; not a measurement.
{"formula": "Mg2Pt3Ge", "space_group": "R-3m", "property": "plasma frequency and Fermi velocity", "method": {"name": "r²SCAN", "program": "The DFT code and BoltzTraP2 26.3.1", "known_error": "In our tests on 28 metals, its plasma frequencies missed the measured ones by 13% in the median and were mostly too high, most of all in the magnets Fe and FeSn, at 1.7 and 2.6 times the measured."}, "notes": ["BoltzTraP2 interpolated the bands from 1652 irreducible k-points. The sums over the Fermi surface are at 300 K, without spin–orbit coupling. The plasma frequency is Drude's, unscreened. All electrons are taken to have one mean free path λ, which isn't calculated. Correlations that make electrons heavier are left out."], "values": {"plasma_frequency_eV": 4.21, "rms_fermi_velocity_1e5_m_per_s": 6.5, "resistivity_times_mean_free_path_1e-16_ohm_m2": 19.2, "lowest_plasma_frequency_eV": 3.02, "highest_plasma_frequency_eV": 5.92, "resistivity_times_mean_free_path_along_best_axis_1e-16_ohm_m2": 10.3, "resistivity_times_mean_free_path_along_worst_axis_1e-16_ohm_m2": 33.9}, "structure": {"cell": {"a": 5.453, "c": 11.599}, "sites": [["Mg", "6c", 0, 0, 0.3734], ["Pt", "9d", 0.5, 0, 0.5], ["Ge", "3a", 0, 0, 0]], "relaxed_in": "r²SCAN", "starting_structure": "a calculated one from the Alexandria database"}, "ground_state": {"method": "r²SCAN", "program": "dft", "energy_above_hull_meV_per_atom": 31, "magnetic_order": "none"}, "notes_on_the_results": {"notes": ["The plasma frequency is 3.02 eV in the ab plane and 5.92 along c, with a root mean square of 4.21. On their own k-mesh, these sums have 0.27 states per eV and atom at the Fermi level.", "The resistivity times λ is 33.9 × 10⁻¹⁶ Ω m² in the ab plane and 10.3 along c, with a harmonic mean of 19.2.", "The remaining notes are on the crystal's structure and ground state.", "Spin–orbit coupling takes the ground state's density of states at the Fermi level from 0.27 to 0.20 per eV per atom."]}, "run_times": {"this_property": ["r²SCAN single point with band energies, 5 runs (6 atoms, 8×8×8 k-mesh): from 16 s (bands at 88 k-points) to 45 s (bands at 320 k-points) on 4 vCPUs (Intel Xeon), summing to 2.4 min.", "r²SCAN single point with band energies, 2 runs (6 atoms, 8×8×8 k-mesh): 8 s (bands at 595 k-points) and 15 s (bands at 1,652 k-points) on 16 vCPUs.", "BoltzTraP2, band interpolation and Boltzmann transport, 4 runs (6 atoms): from 6 s (3 bands, 88 irreducible k-points) to 22 s (4 bands, 1,652 irreducible k-points) on 4 vCPUs (AMD EPYC), summing to 43 s.", "Together these used 18 vCPU-minutes."]}}